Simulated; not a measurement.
{"formula": "K2LiGaF6", "space_group": "Fm-3m", "property": "point defect", "of": {"defect": "interstitial F"}, "method": {"name": "r²SCAN supercell at one k-point, searched from several starting structures in PBEsol, relaxed in VASP, given its energies by single points in our DFT code, corrected for its size, and set against HSE06's band edges", "program": "VASP 6.6.1 for the supercells' structures, with our DFT code for their energies, our DFT code for the band edges and the permittivity, and pydefect 0.10.1 for the correction", "known_error": "This sort of defect wasn't checked systematically, but donors' levels deeper than 0.1 eV were 0.4 eV from measured ones on average, and anion vacancies' 0.6 eV; formation energies were 0.5 eV off for Schottky and Frenkel pairs, nearly all in halides, and a like calculation of neutral oxygen vacancies was 0.8 eV off. All those tests but the oxygen vacancies' had VASP's energies for the supercells, and not our DFT code's. The cells weren't relaxed again in our DFT code, which would usually change the energies only slightly. A capture's relaxation and emission peak are more sensitive to that."}, "notes": ["Charges from +1 to −1 were calculated, in a supercell of 60 atoms whose images lie 9.7 Å apart. There, at one mean-value k-point, away from Γ, VASP relaxed nine defect structures with PBEsol, and then, with r²SCAN, the best at each charge that the defect held. A relaxation stops, often at its first step in the second functional, once it is predicted to gain under 4 meV more in the first or 8 meV in the second, and that gain is counted. One that runs out of steps may have up to 50 meV left. The size correction (after Kumagai and Oba) uses a static permittivity of 7.3.", "The remaining notes are on the crystal's structure and ground state.", "The gap of a halide in r²SCAN is typically 25 to 35% too narrow, by our tests."], "caution": "Some of these results are doubtful; see the notes after them.", "values": {"host_band_gap_eV": 9.03, "stable_charges": [1, 0, -1], "transition_levels": [{"charges": "+1/0", "above_valence_band_eV": 1.45, "below_conduction_band_eV": 7.58}, {"charges": "0/-1", "above_valence_band_eV": 3.47, "below_conduction_band_eV": 5.56}], "formation_energy_with_fermi_level_at_valence_band_top_eV": {"+1": 0.94, "0": 2.38, "-1": 5.86}, "formation_energy_with_fermi_level_in_mid_gap_eV": 1.34, "growth_for_these_energies": {"favours_the_defect": "most", "chemical_potentials_from_elements_at_0_K_eV": {"F": -1.09}, "in_equilibrium_with": ["F₂ gas at 1000 K and 1 bar"]}, "opposite_growth": {"chemical_potentials_from_elements_at_0_K_eV": {"F": -4.38}, "in_equilibrium_with": ["elemental Ga", "solid LiF from the Materials Project", "solid KF from the Materials Project"], "adds_to_formation_energy_eV": 3.29}, "unpaired_electrons": {"+1": 0, "0": 1, "-1": 0}, "capture_of_a_carrier": {"charge_before": 0, "captures": "electron", "zero_phonon_line_eV": 5.55, "relaxation_energy_eV": 2.73, "mean_phonon_energy_meV": 50, "huang_rhys_factor": null, "classical_barrier_to_nonradiative_capture_eV": 0.73, "emission_peak_if_radiative_eV": 2.83, "emission_width_at_300_K_eV": 1.01}}, "structure": {"cell": {"a": 7.926}, "sites": [["K", "8c", 0.25, 0.25, 0.25], ["Li", "4a", 0, 0, 0], ["Ga", "4b", 0.5, 0.5, 0.5], ["F", "24e", 0.2604, 0, 0]], "relaxed_in": "r²SCAN", "starting_structure": "a calculated one from the Materials Project"}, "ground_state": {"method": "r²SCAN", "program": "our DFT code", "energy_above_hull_meV_per_atom": 0, "magnetic_order": "none"}, "notes_on_the_results": {"notes": ["Aligned by the mean electrostatic potential, HSE06's valence-band top lies 1.11 eV below r²SCAN's, and its conduction-band bottom 0.34 eV above r²SCAN's, whose gap is 7.58 eV with the supercell's settings. Unless it is said below, a deep level stays put while those edges move, so its depth changes by that edge's shift.", "The formation energies and levels are from single points in our DFT code with r²SCAN, at the same k-point, on the structures that VASP relaxed: the perfect cell's and the defect's at charges of +1, 0 and −1. The elements' energies are our DFT code's too, as the chemical potentials are. The structures, the spins, the orbitals that decide which states count and the relaxation that follows a capture are VASP's. So are r²SCAN's own gap and band edges above, and the energy by which the perfect crystal traps a carrier, which therefore compares only roughly with the energies here.", "At a charge of −1, it has 1 Li at 1.94 Å, 1 Ga at 1.98 Å, 2 F at 2.20 to 2.32 Å and 2 K at 2.41 Å, and one F atom has moved 1.1 Å away from it. At a charge of 0, with one unpaired electron and 58% of the atoms' spin on one F, it has 1 Li at 1.83 Å, 2 F at 1.97 Å and 2 K at 2.50 Å. At a charge of +1, it has 2 F at 1.70 to 1.73 Å and 1 Li at 1.89 Å.", "From its element at 0 K, whatever else that would form, it costs 1.09 eV less.", "At a charge of 0 the defect can capture an electron from the conduction-band bottom, which frees 5.55 eV. The atoms then move, and give 2.73 eV to phonons, so the emission peaks at 2.83 eV. Of that relaxation, 0.72 eV is the correction for the cell's size, mostly for the ions' polarisation beyond it. The motion and its forces are only those within the cell. By the forces that set off that motion, the phonons' mean energy is 50 meV, and so the Huang–Rhys factor is 55. That makes the band 0.87 eV wide at half its height in the cold, and 1.01 eV at 300 K. The two states' parabolas cross 0.73 eV up, which is the classical barrier to capture without light. Any error in HSE06's gap passes into these energies. Stiff modes rule the phonons' mean energy, and far softer ones may rule the atoms' motion, so that Huang–Rhys factor can't be trusted. The electron is taken from its band's edge, though by this method it first traps itself in this crystal, by 1.52 eV, which would lower the zero-phonon line by as much. In our tests in GaN, this method's emission peaks were 0.15 to 0.9 eV too low.", "F₂ is taken as no richer than at 1000 K and 1 bar, and all else is at 0 K. With the Fermi level less than 3.17 eV below the conduction-band bottom its energy is below zero, so it would form until it had pushed the Fermi level back.", "By this method, the last hole at a charge of +1 is bound hardly more deeply, if at all, than one that traps itself in the perfect crystal, which gains 1.59 eV with its self-interaction avoided. So it may belong or pass to the host, and that charge may not be stable. Each charge's spin was chosen at a k-point that splits degenerate levels, and in PBEsol unless another came close there, so a higher one may be the true one. Only its likeliest places were calculated, so a lower one may have been missed. Only the nearest neighbours are listed, so longer bonds may be left out. HSE06 often makes so wide a gap too narrow, by a few tenths of an eV or, in the widest, by over 2 eV, so levels may lie further from one edge or both than is given, and one just inside the true gap may be missed. The edges' error also passes into the formation energies of charged states, and of those with a shallow or localised carrier."]}, "run_times": {"this_property": ["Our DFT code, r²SCAN single point, 5 runs: from 4 s (10 atoms, 4×4×4 k-mesh) to 34 s (61 atoms, 1 k-point, spin-polarised) on 4 vCPUs (Intel Xeon), summing to 1.8 min.", "Our DFT code, HSE06 single point (10 atoms, 4×4×4 k-mesh): 14 s on 16 vCPUs (Intel Xeon).", "Our DFT code, r²SCAN single point with band energies (10 atoms, 5×5×5 k-mesh, bands at 4 k-points): 8 s on 4 vCPUs (Intel Xeon).", "Our DFT code, r²SCAN DFPT Γ-point phonons, permittivity and Born charges with their ground state (10 atoms, 4×4×4 k-mesh, further k-points of its own for the field's response): 56 s on 4 vCPUs (Intel Xeon).", "pydefect, finite-size charge corrections, 11 runs: 2 to 3 s each on 4 vCPUs (Intel Xeon), summing to 27 s.", "Its runs, timed or not, include those on the perfect crystal, and any on an element, but not those behind its hull of competing phases."]}}